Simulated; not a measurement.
{"property": "capture of carriers at a defect's level", "host": "silicon", "formula": "Si", "space_group": "Fd-3m", "defect": "Ge on a site of Si next to Zn on a site of Si", "symbol": "Ge_Si–Zn_Si", "level": "(-1/-2)", "series": ["Capture at the levels of Ge_Si–Zn_Si in silicon", "Capture at the (-1/-2) level of Ge_Si in silicon, alone and with a neighbouring defect", "Capture at the (-1/-2) level of Zn_Si in silicon, alone and with a neighbouring defect"], "method": "Every value is calculated by DFT, and not measured, in our plane-wave PAW DFT code. Each is under its method's name: the screened hybrid HSE06; DD-r²SCAN, which is r²SCAN with a share of 1/ε∞ = 0.089 of unscreened exact exchange; the middle-range hybrid HISS; or plain r²SCAN, whose gap is too narrow. The cell has 216 sites, on r²SCAN's lattice, with a shifted 2×2×2 k-mesh and smooth cutoffs centred on 300 eV (HSE06 and HISS) and 360 eV (DD-r²SCAN and r²SCAN). Each charge's start came from a search of many sites, shapes and spins in r²SCAN and HSE06, on an earlier build. HSE06 relaxed those starts. To find two states that a downhill path joins, one charge's structure is then given the other charge and relaxed. Each method relaxed both states at those spins, and followed each along the line through the minima, with closed shells kept unpolarised. Lower electronic states were searched for at both minima's structures, and not at the other points. The points take a looser SCF tolerance than the default, which moved a test's energy by under 0.2 meV. Where the carrier leaves its orbital on the defect, the difference of the two curves is extended as a straight line. Levels have Kumagai and Oba's correction (Phys. Rev. B 89, 195205), and count from that method's own band edges. Cross-sections follow Alkauskas, Yan and Van de Walle (Phys. Rev. B 90, 075202), on each method's anharmonic curves. All take HSE06's electron–phonon coupling with the bands within 26 meV of the edge, uncorrected for the cell's charge, and a point charge's Sommerfeld factor at HSE06's harmonic mean mass. That analysis is by our own code. There is no spin–orbit coupling, dispersion term, vibrational entropy or narrowing of the gap by vibrations.", "lab_check": {"result": "This kind missed most of the marks that were set before it was compared with measurements. Only its levels passed. The figures are HSE06's, mostly for Si, Ge and GaN, and no gate oxide or silicon nitride was checked.", "levels": "Passed in HSE06 and DD-r²SCAN, and missed in the other two. 55 of 57 were found, and missed by 0.13 eV on average (10% of the gap), and by up to 0.67. DD-r²SCAN's missed by 0.13, HISS's by 0.18 and r²SCAN's by 0.28. Differences within a host missed by 0.14 eV, which is 90% of their mean size, though those over 0.2 eV had the right sign in 93% of pairs. The only three in oxides (Ga₂O₃ and ZnO) were all about 0.4 eV too shallow (34 to 71% of their depth). HSE06's gaps of GaN and AlN are 8% too narrow, and the other hybrids' 5 to 16% too wide. Oxides' gaps may be further off.", "relaxation_energies": "Missed. 20 were too large by 0.17 eV on average (53% of the measured mean), as an offset and not a factor, and the other hybrids' were larger still. In GaN about 0.07 eV of that comes from how the measured ones are defined. Changes within a host were good to 28%, and those over 0.1 eV had the right sign in 96% of pairs. Ten phonon energies were 37% too low, largely as they leave out the ions beyond the cell.", "light": "Missed. All 16 energies were too low, by 0.45 eV on average (17%; DD-r²SCAN's missed by 12% and HISS's by 11%) and by up to 1.3 in ZnO, though changes over 0.2 eV within a host all had the right sign. Ten widths in GaN were within 11% on average, but their order was unreliable.", "cross_sections": "Missed badly. 30 of 44 got a value. The 16 that release under three times their relaxation energy were off by a median factor of 10, and by up to 10⁵. The other 14 were off by a median factor of about 6,000, and by up to 10¹⁰ or more, nearly all too low, as were all 7 at attractive centres.", "barriers": "Missed. The cross-sections' own had a value for only 11, which missed by 0.02 eV on average, or as much as their size. Of the 16 classical barriers on the curves, 8 were under 0.1 eV, and the rest were 0.12 to 2.3 eV. So a high barrier or a small cross-section here doesn't show that the real capture is slow."}, "known_error": "A random sample, of 69 levels of 25 defects, was repeated in HSE06 in a cell about twice as large, at one k-point. In gaps over 2 eV the levels moved by 0.3% of the gap on average, the relaxation energies by 1.5% of their mean and the barriers by 5% of theirs. In narrower gaps those were 1.3%, 7% and 27%, the last mostly in a few cases. Cross-sections typically moved under twofold, but at worst by over 10⁵ (in Ge). By the later, fuller set of those repeats, about one in nine distances between the minima, and one in seven Huang–Rhys factors, moved by 10% or more. Searching 26 crossings in all coordinates changed their barriers by about 20% of their mean, and lowered 5 by over 0.1 eV. In a small cell, VASP's HSE06 repeated 172 sums of the two relaxation energies to 0.3% of their mean in the wider gaps, and to 0.5% in the narrower. In one more it ended in another electronic state, and was 55% higher. A barrier that rests on an extended curve is rough. Searching 61 defects again, with three times the random moves, found a lower state at 7 of their 183 stable charges (4%).", "definitions": "Q is the mass-weighted distance along the straight line from the higher charge's minimum (x = 0) to the lower's (x = 1). A charge's relaxation energy is its energy at the other's structure above its own minimum. Its phonon energy is from the cell's curvature along Q about that minimum, and its Huang–Rhys factor counts the phonons in its relaxation. A barrier on the curves is the least classical energy at which the two states meet, with the carrier at its band's edge. Tunnelling or a crossing off the line can make a real activation energy far lower, and a repulsive centre's field adds to it. Marcus's is (released − λ)²/4λ, for the mean relaxation energy λ, where the two are within twofold. A capture is inverted if it releases more than the final charge's relaxation energy. Light's energies are vertical ones, between the level and that band's edge. They're given where they lie in the gap and both charges keep the carrier on the defect, and don't show that it glows. A width is at half height, for a Gaussian. It takes one vibration along the line for all those in the cell, and so is narrower than they would give wherever soft and stiff ones both take part. A cross-section is for direct capture by many phonons alone, into one final structure, and is the coefficient over √(3kT/m), with the density-of-states mass. It leaves out capture through excited or hydrogen-like states, other vibrations, Auger capture and light, so a real one can be far larger. The carrier is taken to be in its band, though many oxides trap holes by themselves. A host's atom between the sites, with an empty site beside it, has sometimes just swung aside by about 1 Å, with its bonds whole. A small v is a vacancy.", "notes_with_values_in_HSE06_unless_they_name_another_method": ["Some of these results are doubtful; see the notes after them."], "band_gap_eV": {"HSE06": 1.14, "DD-r²SCAN": 1.15, "HISS": 1.42, "r²SCAN": 0.77}, "level_above_valence_band_eV": {"HSE06": 0.68, "DD-r²SCAN": 0.67, "HISS": 0.86, "r²SCAN": 0.48}, "distance_between_the_minima_u½Å": {"HSE06": 1.53, "DD-r²SCAN": 1.43, "HISS": 1.66, "r²SCAN": 1.08}, "longest_move_of_an_atom_Å": {"HSE06": 0.1, "DD-r²SCAN": 0.09, "HISS": 0.12, "r²SCAN": 0.06}, "states": [{"charge": -1, "net_spin_μB": 1, "structure_in_HSE06": "One Ge lies on a 4-fold site of Si, with 3 Si at 2.38 Å and 1 Zn at 2.57 Å. One Zn lies on a 4-fold site of Si, with 3 Si at 2.35 Å and 1 Ge at 2.57 Å. Those two atoms are 2.57 Å apart.", "relaxation_energy_eV": {"HSE06": 0.14, "DD-r²SCAN": 0.12, "HISS": 0.19, "r²SCAN": 0.05}, "phonon_energy_meV": {"HSE06": 22, "DD-r²SCAN": 23, "HISS": 23, "r²SCAN": 20}, "Huang_Rhys_factor": {"HSE06": 6.3, "DD-r²SCAN": 5.1, "HISS": 8.2, "r²SCAN": 2.5}}, {"charge": -2, "net_spin_μB": 0, "structure_in_HSE06": "One Ge lies on a 4-fold site of Si, with 3 Si at 2.38 Å and 1 Zn at 2.39 Å. One Zn lies on a 4-fold site of Si, with 3 Si at 2.35 Å and 1 Ge at 2.39 Å. Those two atoms are 2.39 Å apart.", "relaxation_energy_eV": {"HSE06": 0.18, "DD-r²SCAN": 0.16, "HISS": 0.23, "r²SCAN": 0.08}, "phonon_energy_meV": {"HSE06": 27, "DD-r²SCAN": 27, "HISS": 28, "r²SCAN": 24}, "Huang_Rhys_factor": {"HSE06": 6.8, "DD-r²SCAN": 6.0, "HISS": 8.1, "r²SCAN": 3.3}}], "electron_capture": {"reaction": "Ge_Si–Zn_Si(-1) + e⁻ → Ge_Si–Zn_Si(-2)", "centre": "repulsive", "energy_released_eV": {"HSE06": 0.45, "DD-r²SCAN": 0.48, "HISS": 0.56, "r²SCAN": 0.29}, "barrier_on_the_curves_eV": {"HSE06": 0.09, "DD-r²SCAN": 0.13, "HISS": 0.1, "r²SCAN": 0.09}, "Marcus's_barrier_eV": {"HSE06": 0.13, "DD-r²SCAN": 0.21, "HISS": 0.15, "r²SCAN": 0.21}, "emitted_light_eV": {"HSE06": 0.27, "DD-r²SCAN": 0.32, "HISS": 0.33, "r²SCAN": 0.21}, "its_width_at_0_K_eV": {"HSE06": 0.16, "DD-r²SCAN": 0.16, "HISS": 0.18, "r²SCAN": 0.11}, "absorbed_light_that_frees_the_carrier_eV": {"HSE06": 0.6, "DD-r²SCAN": 0.6, "HISS": 0.75, "r²SCAN": 0.34}, "direct_multiphonon_cross_section_at_300_K_cm²": {"HSE06": 1.7e-18, "DD-r²SCAN": 6.6e-19, "HISS": 1e-18, "r²SCAN": 2.1e-18}, "its_range_among_the_hybrids_in_decades": 0.4, "in_HSE06": {"coupling_eV_per_u½Å": 0.0098, "coupling_taken_at": "Ge_Si–Zn_Si(-1)", "Sommerfeld_factor_at_300_K": 0.034, "coefficient_at_300_K_cm³_per_s": 3.5e-11, "cross_section_cm²": {"150 K": 1.5e-19, "450 K": 5.1e-18}, "its_activation_energy_near_300_K_eV": 0.08}}, "hole_capture": {"reaction": "Ge_Si–Zn_Si(-2) + h⁺ → Ge_Si–Zn_Si(-1)", "centre": "attractive", "energy_released_eV": {"HSE06": 0.68, "DD-r²SCAN": 0.67, "HISS": 0.86, "r²SCAN": 0.48}, "barrier_rests_on_an_extended_curve_in": "HSE06, DD-r²SCAN and HISS", "barrier_on_the_curves_eV": {"HSE06": "0.6 to 1.9, by where the extension begins", "DD-r²SCAN": 0.77, "HISS": 1.04, "r²SCAN": "not found, as too few points count"}, "Marcus's_barrier_eV": {"HSE06": 0.42, "DD-r²SCAN": 0.49, "HISS": 0.5, "r²SCAN": 0.7}, "emitted_light_eV": {"HSE06": 0.54, "DD-r²SCAN": 0.55, "HISS": 0.67, "r²SCAN": 0.43}, "its_width_at_0_K_eV": {"HISS": 0.15, "r²SCAN": 0.05}, "absorbed_light_that_frees_the_carrier_eV": {"HSE06": 0.87, "DD-r²SCAN": 0.83, "HISS": 1.09, "r²SCAN": 0.56}, "doubts_on_the_cross_section": "An attractive centre often captures much faster through its hydrogen-like states.", "direct_multiphonon_cross_section_at_300_K_cm²": {"DD-r²SCAN": 3.4e-19, "HISS": 1e-20}, "its_range_among_the_hybrids_in_decades": 1.5, "in_HSE06": {"coupling_eV_per_u½Å": 0.037, "coupling_taken_at": "Ge_Si–Zn_Si(-1)", "Sommerfeld_factor_at_300_K": 14.0}}, "agreement_between_methods": {"the_level_lies": {"in the gap's upper half": "HSE06, DD-r²SCAN, HISS and r²SCAN"}, "the_lower_barrier_on_the_curves_is": {"the electron's": "DD-r²SCAN and HISS"}, "the_electron's_capture_is": {"inverted": "HSE06, DD-r²SCAN, HISS and r²SCAN"}, "the_hole's_capture_is": {"inverted": "HSE06, DD-r²SCAN, HISS and r²SCAN"}, "range_of_λ_among_the_hybrids_as_percent_of_its_mean": 40}, "atoms_in_HSE06": {"orbital_that_takes_the_carrier": "By Löwdin's projections at x = 0.5 and one k-point, which can make like atoms differ, it has 38% on Ge1 (mostly p), and 10% on the half of the atoms that is furthest from the defect.", "bonds_and_near_distances_that_change_most_Å_from_-1_to_-2": ["Ge1–Zn1 2.566 → 2.394", "Si11–Si6 2.362 → 2.341", "Si5–Si10 2.362 → 2.341", "Si9–Si4 2.362 → 2.341", "Si7–Si3 2.357 → 2.335", "Si8–Si1 2.356 → 2.335"], "columns": "atom | place at x = 0, in Å from the defect's middle | move to x = 1, in Å | moments at x = 0 and 1, in μB", "nearest_atoms": ["Ge1 | -0.74 0.74 0.74 | 0.06 -0.06 -0.06 | 0.30 0.00", "Zn1 | 0.74 -0.74 -0.74 | -0.04 0.04 0.04 | 0.13 0.00", "Si1 | -0.77 -2.01 -2.01 | 0.05 -0.01 -0.01 | 0.03 0.00", "Si2 | 2.01 -2.01 0.77 | 0.01 -0.01 -0.05 | 0.03 0.00", "Si3 | 2.01 0.77 -2.01 | 0.01 -0.06 -0.01 | 0.03 0.00", "Si4 | -2.08 2.08 -0.70 | 0.00 0.00 0.06 | 0.04 0.00", "Si5 | 0.70 2.08 2.08 | -0.06 0.00 0.00 | 0.04 0.00", "Si6 | -2.08 -0.70 2.08 | 0.00 0.06 0.00 | 0.04 0.00", "Si7 | 3.36 -0.61 -3.36 | 0.02 0.00 -0.02 | 0.03 0.00", "Si8 | 0.61 -3.36 -3.36 | 0.00 -0.02 -0.02 | 0.02 0.00", "Si9 | -3.43 3.43 0.70 | -0.01 0.01 0.00 | 0.03 0.00", "Si10 | -0.70 3.43 3.43 | 0.00 0.01 0.01 | 0.03 0.00", "Si11 | -3.43 0.69 3.43 | -0.01 0.00 0.01 | 0.03 0.00"]}, "curves_in_HSE06": {"columns": "x | Q in u½Å | the cell's energy in eV above its own minimum, of Ge_Si–Zn_Si(-1) | of Ge_Si–Zn_Si(-2). Brackets mark a point that the curve leaves out, as one charge's electrons are changing their state there or before it, and a dash one that wasn't obtained.", "points": ["-4.78 | -7.34 | 2.560 | –", "-3.35 | -5.14 | 1.366 | (2.326)", "-2.12 | -3.26 | 0.582 | (1.413)", "-0.99 | -1.51 | 0.132 | 0.647", "0.00 | 0.00 | 0.000 | 0.181", "0.25 | 0.38 | 0.009 | 0.105", "0.50 | 0.77 | 0.036 | 0.048", "0.75 | 1.15 | 0.083 | 0.012", "1.00 | 1.53 | (0.142) | 0.000", "1.85 | 2.84 | (0.313) | 0.162", "2.61 | 4.00 | – | 0.641", "3.29 | 5.04 | – | 1.446", "3.93 | 6.03 | – | 2.658"]}, "host_crystal": {"primitive_cell_Å": ["0.0000 2.7221 -2.7221", "-2.7221 -2.7221 0.0000", "0.0000 2.7221 2.7221"], "supercell_matrix": [[-3, -6, -3], [-3, 0, 3], [-3, 0, -3]], "nearest_image_Å": 16.3, "means_over_directions_in_HSE06": {"optical_permittivity": 11.22, "static_permittivity": 11.2}, "masses_of_one_band_and_valley_in_HSE06": {"electron": {"density_of_states": 0.32, "harmonic_mean": 0.26}, "hole": {"density_of_states": 0.57, "harmonic_mean": 0.22}}}, "notes_on_the_results": {"notes_with_values_in_HSE06_unless_they_name_another_method": ["In HSE06 the range of the hole's barrier includes an extension from a point at which two orbitals seem to mix, which tends to be too high.", "In HSE06 and DD-r²SCAN the carrier changes its orbital on the defect between the minima. The curves keep to one orbital, so barriers beyond that change are less sure."]}, "run_times": ["HSE06 relaxation and search for lower electronic states in our DFT code, 3 runs (216 atoms): 29 to 38 s each on one H100.", "HSE06 in our DFT code: both charges' relaxations, the points of both curves, and the searches for lower electronic states (216 atoms): 322 s on one H100.", "HSE06 relaxation of the perfect supercell, and band edges in the primitive cell, in our DFT code (216 atoms): 23 s on one H200.", "HSE06 electron–phonon couplings with the band edges in our DFT code (216 atoms): 223 s on one H100.", "DD-r²SCAN in our DFT code: both charges' relaxations, the points of both curves, and the searches for lower electronic states (216 atoms): 482 s on one H100.", "DD-r²SCAN relaxation of the perfect supercell, and band edges in the primitive cell, in our DFT code (216 atoms): 19 s on one H200.", "HISS in our DFT code: both charges' relaxations, the points of both curves, and the searches for lower electronic states (216 atoms): 274 s on one H100.", "HISS relaxation of the perfect supercell, and band edges in the primitive cell, in our DFT code (216 atoms): 29 s on one H100.", "r²SCAN in our DFT code: both charges' relaxations, the points of both curves, and the searches for lower electronic states (216 atoms): 2,774 s on 32 vCPUs (AMD EPYC 9755).", "r²SCAN relaxation of the perfect supercell, and band edges in the primitive cell, in our DFT code (216 atoms): 34 s on 32 vCPUs (AMD EPYC)."]}